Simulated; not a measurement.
{"formula": "BiO(IO3)", "space_group": "Pca2_1", "property": "point defect", "of": {"defect": "N on O's site", "site": ["O", "4a", 0.1531, 0.7017, 0.227]}, "method": {"name": "r²SCAN+rVV10 supercell at one k-point, searched from several starting structures in PBEsol, corrected for its size, and set against HSE06's band edges", "program": "VASP 6.6.1, with our DFT code for the band edges and the permittivity, and pydefect 0.10.1 for the correction", "known_error": "Twenty-four acceptors' levels were 0.26 eV from measured ones on average, and mostly too deep; formation energies were 0.5 eV off for Schottky and Frenkel pairs, nearly all in halides, and a like calculation of neutral oxygen vacancies was 0.8 eV off."}, "notes": ["Charges from +3 to −1 were calculated, in a supercell of 96 atoms whose images lie 11.4 Å apart. There, at one mean-value k-point, away from Γ, VASP relaxed 17 defect structures with PBEsol, and then, with r²SCAN+rVV10, the best at each charge that the defect held. A relaxation stops, often at its first step in the second functional, once it is predicted to gain under 4 meV more in the first or 8 meV in the second, and that gain is counted. One that runs out of steps may have up to 50 meV left. The size correction (after Kumagai and Oba) uses a static permittivity of 17 to 41 by axis. Of three sites it is on the one that is lowest at a charge of −1, by 0.00 and 0.29 eV in PBEsol. Its other charges were started only there, and on another site its levels may differ. Of the four sites that O has, only three were calculated.", "Only the nearest neighbours are listed, so longer bonds may be left out.", "The remaining notes are on the crystal's structure and ground state.", "Without spin–orbit coupling, a wide gap in r²SCAN+rVV10 of an oxide of Bi is typically within about 10% of the measured edge of absorption.", "With spin–orbit coupling a gap in r²SCAN+rVV10 is usually too narrow, so it needn't be nearer the real one than the gap without."], "caution": "Some of these results are doubtful; see the notes after them.", "values": {"stable_charges": null, "transition_levels": null, "formation_energy_with_fermi_level_at_valence_band_top_eV": null, "formation_energy_with_fermi_level_in_mid_gap_eV": null}, "structure": {"cell": {"a": 5.621, "b": 11.016, "c": 5.702}, "sites": [["Bi", "4a", 0.016, 0.1102, 0], ["I", "4a", 0.0021, 0.368, 0.4776], ["O", "4a", 0.1177, 0.2189, 0.3859], ["O", "4a", 0.1531, 0.7017, 0.227], ["O", "4a", 0.2398, 0.001, 0.7359], ["O", "4a", 0.2418, 0.4315, 0.1342]], "relaxed_in": "r²SCAN+rVV10", "starting_structure": "a measured one from the Crystallography Open Database"}, "ground_state": {"method": "r²SCAN+rVV10", "program": "our DFT code", "energy_above_hull_meV_per_atom": 0, "magnetic_order": "none"}, "notes_on_the_results": {"notes": ["The band edges are HSE06's, by our DFT code, 3.5 eV apart. Aligned by the mean electrostatic potential, HSE06's valence-band top lies 0.53 eV below r²SCAN+rVV10's, and its conduction-band bottom 0.27 eV above r²SCAN+rVV10's, whose gap is 2.74 eV with the supercell's settings. These values leave out spin–orbit coupling, which narrows the ground state's gap by 0.23 eV. Unless it is said below, a deep level stays put while those edges move, so its depth changes by that edge's shift.", "The defect's levels aren't settled, since at a charge of +2 and 0 a run didn't finish or didn't settle.", "The study goes on without counting those runs of the defect, so none of the numbers below is settled. As the Fermi level rises through the gap, the defect's charge goes from +3 to +2, then −1. (+3/+2) lies 1.24 eV above the valence-band top and 2.31 eV below the conduction-band bottom. (+2/−1) lies 1.53 eV above the valence-band top and 2.02 eV below the conduction-band bottom. It takes more than one electron at once (negative U), and there the charge +1 lies 0.88 eV higher and 0 lies 0.24 eV higher. A missing state could only deepen the acceptor level.", "At a charge of −1, it has 1 I at 1.86 Å, where O had 1 I at 1.84 Å. At a charge of +2, with one unpaired electron and 84% of the atoms' spin on one N and one O, it has 1 O at 1.23 Å, where O had 1 I at 1.84 Å (of which 1 I is now 2.34 Å away), and lies 1.0 Å off the site, and 2 O atoms have moved 0.9 Å off their sites. At a charge of +3, it has 1 O at 1.18 Å, where O had 1 I at 1.84 Å (of which 1 I is now 2.33 Å away), and lies 1.0 Å off the site, and one I atom has moved 1.0 Å away from the defect's site.", "Formation energy, not settled: 4.69 eV with the Fermi level in mid-gap (0.65 eV at the valence-band top and 2.92 eV at the conduction-band bottom), with chemical potentials, counted from the elements at 0 K, of −1.06 eV for N and −0.28 eV for O, in equilibrium with I₂ gas at 1000 K and 1 bar, solid Bi₄O₇ from the Materials Project and solid Bi₅O₇(NO₃) from the Materials Project. By these energies the crystal can't form from I₂ and O₂ at 1000 K and 1 bar (−1.06 eV for I and −1.10 eV for O), so the growth that needs the least of those gases is taken, whether or not it is the best.", "At a charge of 0 the defect can capture an electron from the conduction-band bottom, which frees 2.25 eV. Its luminescence isn't settled, since its levels aren't, so these numbers are only for information. The atoms then move, by 2.6 amu^½ Å in mass-weighted distance, and give 0.71 eV to phonons, so the emission peaks at 1.55 eV. Of that relaxation, 0.27 eV is the correction for the cell's size, mostly for the ions' polarisation beyond it. The motion and its forces are only those within the cell. By the forces that set off that motion, the phonons' mean energy is 55 meV, and so the Huang–Rhys factor is 13. That makes the band 0.46 eV wide at half its height in the cold, and 0.52 eV at 300 K. The two states' parabolas cross 0.84 eV up, which is the classical barrier to capture without light. Any error in HSE06's gap passes into these energies. This capture is at the level (0/−1), 1.29 eV above the valence-band top and 2.25 eV below the conduction-band bottom. That isn't among the levels above, since the state at a charge of 0 misses being stable by 0.24 eV where it comes nearest. In that state, with one unpaired electron and 55% of the atoms' spin on one N, it has 1 I at 1.93 Å, where O had 1 I at 1.84 Å.", "At a charge of +2 and 0 at least one starting structure didn't settle, or rearranged the whole cell, and is left out."]}, "run_times": {"this_property": ["Our DFT code, r²SCAN single point (24 atoms, 24 k-points): 15 s on 4 vCPUs (AMD EPYC).", "Our DFT code, r²SCAN single point (24 atoms, 120 k-points): 10 s on 16 vCPUs (AMD EPYC).", "Our DFT code, r²SCAN single point with band energies, 3 runs (24 atoms, 24 k-points): from 13 s (bands at 48 k-points) to 21 s (bands at 61 k-points) on 16 vCPUs, summing to 54 s.", "Our DFT code, HSE06 single point with band energies (24 atoms, 24 k-points, bands at 4 k-points): 2.8 min on 16 vCPUs (AMD EPYC).", "Our DFT code, r²SCAN single point with band energies (24 atoms, 75 k-points, bands at 4 k-points): 31 s on 4 vCPUs (AMD EPYC).", "Our DFT code, r²SCAN DFPT Γ-point phonons, permittivity and Born charges with their ground state (24 atoms, 24 k-points, further k-points of its own for the field's response): 1.8 min on 16 vCPUs (AMD EPYC).", "Our DFT code, r²SCAN DFPT Γ-point phonons with their ground state (24 atoms, 100 k-points): 3.3 min on 16 vCPUs (AMD EPYC).", "pydefect, finite-size charge corrections, 26 runs: 2 to 5 s each on 4 vCPUs, summing to 62 s.", "Its runs, timed or not, include those on the perfect crystal, and any on an element, but not those behind its hull of competing phases."]}}